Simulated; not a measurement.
{"step": "CH3CH2CH2C* → CH3CH2CHC* + H*", "face": "RuAl(100)", "about": "Part of a network of reactions for the thermal atomic layer deposition of RuAl on itself. The slab was cut from the crystal at rev-vdW-DF2's lattice (a = 2.993 Å), and is 8.8 Å thick, with its lowest 57% of atoms held and Al outermost. In rev-vdW-DF2 it had the lowest surface energy of 8 endings of 5 low-index faces that aren't polar, each in its smallest cell, at chemical potentials midway between those of the film's equilibria with its two neighbouring solids. In rev-vdW-DF2's tests of this slab with Cl, CO and an adatom, a finer k-mesh than the energies' moved an energy of adsorption by up to 0.02 eV (0.9%), a wider cell (where the site was the same) by 0.02 eV (0.9%), and more held layers by 0.02 eV (1.2%), where the percentages are of those energies' mean size.", "method": "Plane-wave PAW DFT in our DFT code. rev-vdW-DF2 made the structures and vibrations, from starts that learned potentials proposed, and r²SCAN+rVV10, optB88-vdW and RPBE are single points on those structures. optB88-vdW is close kin to rev-vdW-DF2, so their agreement shows little, and RPBE has no dispersion, so it binds large fragments too weakly. A star marks what is adsorbed. Each fragment is alone in its cell on a clean face, where a film that grows is crowded and rough. Energies are electronic, with no zero-point energy unless they say so. The slab is Al48Ru36, with its lowest 48 atoms held, in a cell of 1.07 nm² by 27.5 Å, with a dipole correction. Its k-mesh is 2×2 shifted for structures and 3×3 for energies, which are extrapolated from a Gaussian smearing of 0.2 eV. Each energy had a search for lower electronic states. rev-vdW-DF2's also tested for a magnet, and the other methods have spin only where it found one. Wavenumbers are with the slab held still, so by the reduced mass the stretch of a bond to one of its atoms is too low, by up to about half where that atom is much the lighter. Reactants and products are each at their lowest found, and apart, from runs that aren't among those timed here. Atoms count as bonded within 1.22 times the sum of their covalent radii plus 0.1 Å, and hollows of different stacking aren't told apart.", "search": "The learned potential PET-MAD began 18 scans and 40 guesses with the bonds half made, and refined the lowest, which it also tried at 24 other places. Another learned potential climbed from 32 copies of the lowest tops. DFT tried 4 of the lowest paths, and a lower one may exist. Moves between sites and conformers are taken to be faster than the step. One calculator jumped between all these structures, which is the likely cause of any warning on its trajectory's energy.", "known_errors": ["Against 15 barriers of small molecules on Ru, Rh, Ir and NiAl, derived from measurements (three are those of functionals that match molecular beams, one of them RPBE), the mean absolute error was 0.41 eV (46% of the mean size) in rev-vdW-DF2, 0.50 (55%) in r²SCAN+rVV10, 0.35 (39%) in optB88-vdW and 0.16 (18%) in RPBE. On average rev-vdW-DF2 put the 7 from the gas 0.56 eV (77%) too low, the 5 splittings on the surface 0.29 eV (31%) too low and the 3 recombinations 0.28 eV (22%) too high. In rev-vdW-DF2, 29 differences between them of over 0.2 eV (0.87 on average) were 58% off, and 86% had the right sign. So rev-vdW-DF2 missed our pass mark (0.2 eV and 25%, with differences under 50% off and 85% right in sign). RPBE met it. Trends between faces are barely tested. No measured case had a halogen, a precursor or a large ligand, or was on Mo or a silicide.", "A random 162 steps were searched again on PET-MAD alone, about three times as hard and from another seed. In rev-vdW-DF2 its top was over 0.1 eV lower (about 14% of a typical barrier) in 24, and that much higher in 11. Only 10 of the lower ones were converged saddles that lead to the products, and those were at most 0.5 eV lower.", "As a test of the program alone, VASP made r²SCAN+rVV10 single points on the same structures for 1099 steps of smaller fragments without spin. Its barriers differed from our DFT code's by a mean 0.004 eV (0.6% of their mean size), and by at most 0.03."], "outcome": "The top is a saddle that was converged on DFT's forces, with a negative curvature along its mode. DFT relaxations from its two sides gave the structures before and after it. Those could stop at 0.05 eV/Å, so either may be a shelf and no true minimum.", "top_above_the_reactants_eV": {"rev-vdW-DF2": 0.56, "r²SCAN+rVV10": 0.62, "optB88-vdW": 0.54, "RPBE": 0.67, "range": "0.13 eV, 22% of their mean size (0.08 eV without RPBE)"}, "reaction_energy_eV": {"rev-vdW-DF2": 0.09, "r²SCAN+rVV10": 0.14, "optB88-vdW": 0.05, "RPBE": 0.06, "range": "0.09 eV, of values near zero (0.09 eV without RPBE)", "signs": "agree"}, "rates": {"about": "By transition-state theory, at kT/h over the highest in free energy of the top and the two sides, with no tunnelling, diffusion or count of equivalent paths. Where two fragments meet, a constant is per site, and is to be multiplied by both coverages. The adsorbate's atoms vibrate harmonically on a rigid slab, with imaginary modes and those under 50 cm⁻¹ raised to that, which understates the entropy of what is loosely bound.", "°C": [200, 300, 400], "forward": {"rev-vdW-DF2_zero_point_change_to_the_top_eV": -0.13, "rev-vdW-DF2_prefactor_over_the_top_at_300_°C_per_s": "4.0e+12", "log10_rate_constant_per_s": {"rev-vdW-DF2": [8.0, 8.8, 9.5], "r²SCAN+rVV10": [7.4, 8.3, 9.0], "optB88-vdW": [8.2, 9.0, 9.6], "RPBE": [6.9, 7.9, 8.7], "range": [1.3, 1.1, 0.9], "range_without_RPBE": [0.8, 0.7, 0.6]}}, "backward": {"rev-vdW-DF2_zero_point_change_to_the_top_eV": -0.02, "rev-vdW-DF2_prefactor_over_the_top_at_300_°C_per_s": "2.8e+12", "log10_rate_constant_per_s": {"rev-vdW-DF2": [7.5, 8.4, 9.0], "r²SCAN+rVV10": [7.5, 8.4, 9.0], "optB88-vdW": [7.4, 8.3, 8.9], "RPBE": [6.2, 7.3, 8.0], "range": [1.3, 1.1, 1.0], "range_without_RPBE": [0.1, 0.1, 0.1]}}}, "in_rev-vdW-DF2": {"apart": {"CH3CH2CH2C*": "C to 2 Al and 1 Ru", "CH3CH2CHC*": "C to 2 Al and 1 Ru; C to 1 Al", "H*": "H to 1 Al"}, "along_the_path": {"before": {"eV_against_the_top_on_the_structures_mesh": -0.56, "parting_C2–H4_Å": 1.14, "bonded": "C to 2 Al and 1 Ru"}, "top": {"eV_against_the_top_on_the_structures_mesh": 0.0, "parting_C2–H4_Å": 1.8, "bonded": "C to 2 Al and 1 Ru; H to 1 Al"}, "after": {"eV_against_the_top_on_the_structures_mesh": -0.49, "parting_C2–H4_Å": 3.15, "bonded": "C to 2 Al and 1 Ru; C to 1 Al; H to 1 Al"}}, "at_the_top": {"bonds_to_the_slab_Å": {"C1–Al(s)": [1.94, 2.04], "C1–Ru(s)": [2.36], "H4–Al(s)": [1.68]}, "own_bonds_Å": {"C1–C2": 1.39, "C2–C5": 1.51, "C5–C8": 1.52}, "bader_charge_e": -2.02, "bader_charges_e": {"C1": -1.38, "C2": -0.04, "C5": 0.06, "C8": 0.03}, "work_function_eV": {"clean": 3.36, "with_it": 3.45}, "d_band_centre_of_the_bonded_atoms_when_clean_eV": -1.24, "largest_move_of_a_slab_atom_Å": 0.19, "wavenumbers_cm-1": "557i 54 73 137 151 212 274 342 414 484 567 732 750 861 909 1008 1053 1058 1232 1252 1303 1348 1397 1419 1436 1447 1545 2639 2897 2937 2953 2999 3010", "structure_Å": "C1 0.00 0.00 1.06; C2 0.43 0.78 2.13; H3 0.26 1.89 2.13; H4 2.18 1.08 1.86; C5 0.60 0.27 3.55; H6 1.25 0.97 4.09; H7 -0.39 0.33 4.03; C8 1.15 -1.15 3.65; H9 2.12 -1.23 3.13; H10 0.47 -1.88 3.20; H11 1.31 -1.43 4.71; Ru(s) 0.26 0.56 -1.22; Al(s) -1.80 0.11 0.11; Al(s) 0.64 -1.58 0.14; Al(s) 2.36 0.99 0.19"}}, "run_times": ["a search for a fragment's poses with the learned potential PET-MAD (95 atoms): 491 s on 16 vCPUs (AMD EPYC).", "a search for a step's saddles with the learned potential PET-MAD (95 atoms): 764 s on 16 vCPUs (AMD EPYC).", "rev-vdW-DF2 search for a saddle and its ends in our DFT code, with the learned potential PET-MAD choosing the steps, 2 runs (95 atoms): 414 to 745 s each on 16 vCPUs (AMD EPYC).", "rev-vdW-DF2 relaxation of a slab in our DFT code (84 atoms): 28 s on 16 vCPUs (AMD EPYC).", "rev-vdW-DF2 single point on a slab in our DFT code, with a search for lower electronic states, 3 runs (84 to 95 atoms): 16 to 222 s each on 16 vCPUs (AMD EPYC).", "r²SCAN+rVV10 single point on a slab in our DFT code, with a search for lower electronic states, 2 runs (84 to 95 atoms): 105 to 171 s each on 16 vCPUs (AMD EPYC).", "optB88-vdW single point on a slab in our DFT code, with a search for lower electronic states, 2 runs (84 to 95 atoms): 30 to 72 s each on 16 vCPUs (AMD EPYC).", "RPBE single point on a slab in our DFT code, with a search for lower electronic states, 2 runs (84 to 95 atoms): 25 to 51 s each on 16 vCPUs (AMD EPYC).", "searches for saddles and their ends with a learned potential, and not DFT (95 atoms): 6 s on one shared H100.", "rev-vdW-DF2 force constants of an adsorbate by finite differences in our DFT code, 2 runs (95 atoms): 557 to 576 s each on 16 vCPUs (AMD EPYC)."]}